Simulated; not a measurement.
{"formula": "Ba2Cu2ZrS5", "space_group": "C2/m", "property": "Seebeck coefficient against doping and temperature", "of": {"carriers": "holes"}, "method": {"name": "Boltzmann equation at a constant relaxation time, on r²SCAN's bands with spin–orbit coupling", "program": "Our DFT code and BoltzTraP2 26.3.1", "known_error": "In our tests on 18 doped crystals with gaps under 1 eV in r²SCAN, it missed 76 measured coefficients by 24 μV/K in the median, and nine in ten by under 100."}, "notes": ["BoltzTraP2 interpolated the bands from 190 k-points that symmetry leaves distinct, and misses further points near the edges by about 1 meV.", "The undoped values hang on the gap, and the coefficient above all on the assumption that electrons and holes have the same relaxation time. At 300 K they hold only for a perfect crystal, since a real one's defects can outnumber so few carriers.", "Each mass is that of one parabolic band with as many holes and the same conductivity or Seebeck coefficient. Those are of the holes alone, and count the undoped crystal's own among them.", "The values without an axis are for grains of all orientations side by side. In so low a symmetry the axes are the conductivity's principal ones, which are found anew at each doping and temperature.", "While one sign of carrier conducts, the coefficient depends on how the relaxation time changes with energy, and not on its length. The second set of values has scattering in proportion to the density of states, which in doped crystals missed measurements by more, nearly always falling short, and sometimes had the wrong sign.", "Doping only moves the Fermi level in the static crystal's bands, which is crude at 10²¹ per cm³. Phonon drag and polarons are left out, and whether the crystal can be so doped or so heated isn't calculated.", "The remaining notes are on the crystal's structure and ground state.", "r²SCAN puts Cu's and Ag's filled d levels too high, so such a compound's gap is typically 0.6 to 1.1 eV too narrow, and can close."], "caution": "Some of these results are doubtful; see the notes after them.", "values": {"net_doping_per_cm3": [1e+18, 1e+19, 1e+20, 1e+21], "seebeck_coefficient_microvolt_per_K": {"300 K": [469, 279, 123, 64], "600 K": [-14, 299, 232, 110], "900 K": [-58, 9, 253, 146]}, "seebeck_coefficient_with_scattering_by_density_of_states_microvolt_per_K": {"300 K": [399, 210, 51, 9], "600 K": [-41, 205, 125, 27], "900 K": [-102, -59, 132, 52]}, "seebeck_coefficient_by_axis_microvolt_per_K": {"best conducting": {"300 K": [459, 268, 108, 73], "600 K": [-111, 247, 215, 116], "900 K": [-159, -99, 220, 155]}, "second": {"300 K": [489, 300, 153, 65], "600 K": [106, 371, 270, 116], "900 K": [147, 206, 305, 146]}, "third": {"300 K": [481, 289, 127, 30], "600 K": [266, 352, 209, 71], "900 K": [189, 220, 250, 110]}}, "conductivity_over_relaxation_time_1e18_per_ohm_m_s": {"300 K": [0.034, 0.33, 2.7, 18], "600 K": [0.18, 0.3, 2.3, 17], "900 K": [1.0, 1.0, 2.0, 15]}, "conductivity_over_relaxation_time_by_axis_1e18_per_ohm_m_s": {"best conducting": {"300 K": [0.061, 0.59, 4.6, 23], "600 K": [0.35, 0.49, 3.5, 22], "900 K": [2.1, 1.9, 3.1, 21]}, "second": {"300 K": [0.022, 0.22, 2.1, 23], "600 K": [0.14, 0.25, 2.2, 21], "900 K": [0.69, 0.74, 2.1, 18]}, "third": {"300 K": [0.018, 0.17, 1.5, 7.4], "600 K": [0.063, 0.15, 1.2, 6.4], "900 K": [0.28, 0.31, 0.89, 5.4]}}, "undoped_seebeck_coefficient_microvolt_per_K": {"300 K": -99, "600 K": -79, "900 K": -65}, "undoped_seebeck_coefficient_with_scattering_by_density_of_states_microvolt_per_K": {"300 K": -100, "600 K": -90, "900 K": -107}, "undoped_seebeck_coefficient_by_axis_microvolt_per_K": {"best conducting": {"300 K": -135, "600 K": -172, "900 K": -165}, "second": {"300 K": -180, "600 K": 40, "900 K": 140}, "third": {"300 K": 302, "600 K": 226, "900 K": 185}}, "undoped_conductivity_over_relaxation_time_1e18_per_ohm_m_s": {"300 K": 0.0027, "600 K": 0.19, "900 K": 1.0}, "undoped_conductivity_over_relaxation_time_by_axis_1e18_per_ohm_m_s": {"best conducting": {"300 K": 0.0051, "600 K": 0.37, "900 K": 2.1}, "second": {"300 K": 0.0021, "600 K": 0.14, "900 K": 0.69}, "third": {"300 K": 0.00089, "600 K": 0.059, "900 K": 0.28}}, "undoped_carriers_of_each_sign_per_cm3": {"300 K": 3.4e+16, "600 K": 3.1e+18, "900 K": 2.1e+19}, "fermi_level_below_the_valence_band_top_eV": {"300 K": [-0.08, -0.01, 0.07, 0.23], "600 K": [-0.16, -0.1, 0.02, 0.21], "900 K": [-0.17, -0.16, -0.05, 0.18]}, "conductivity_mass_in_electron_masses": {"300 K": [0.83, 0.86, 1.0, 1.6], "600 K": [1.1, 1.1, 1.2, 1.7], "900 K": [1.5, 1.5, 1.5, 1.9]}, "seebeck_mass_in_electron_masses": {"300 K": [0.85, 0.86, 1.0, 2.2], "600 K": [1.2, 1.2, 1.4, 2.0], "900 K": [1.6, 1.6, 1.6, 2.0]}, "highest_power_factor_over_relaxation_time_1e10_W_per_m_K2_s": {"300 K": 7.3, "600 K": 20, "900 K": 32}, "doping_at_that_power_factor_per_cm3": {"300 K": 1e+21, "600 K": 9e+20, "900 K": 1e+21}, "seebeck_coefficient_at_that_power_factor_microvolt_per_K": {"300 K": 64, "600 K": 116, "900 K": 146}, "with_a_coefficient_of_at_least_100_microvolt_per_K": {"highest_power_factor_over_relaxation_time_1e10_W_per_m_K2_s": {"300 K": 4.6}, "doping_at_that_power_factor_per_cm3": {"300 K": 2e+20}, "seebeck_coefficient_at_that_power_factor_microvolt_per_K": {"300 K": 101}}, "gap_of_these_bands_eV": 0.33}, "structure": {"cell": {"a": 13.687, "b": 3.954, "c": 9.175, "beta": 116}, "sites": [["Ba", "4i", 0.1784, 0, 0.701], ["Cu", "4i", 0.4496, 0, 0.7099], ["Zr", "2a", 0, 0, 0], ["S", "2d", 0, 0.5, 0.5], ["S", "4i", 0.1423, 0, 0.2995], ["S", "4i", 0.3906, 0, 0.0547]], "relaxed_in": "r²SCAN", "starting_structure": "a calculated one, made by putting other elements into a structure from the Materials Project or the Crystallography Open Database and relaxing it with the learned potential PET-OMat"}, "ground_state": {"method": "r²SCAN", "program": "our DFT code", "energy_above_hull_meV_per_atom": 0, "magnetic_order": "none"}, "repeats": [{"of": "Boltzmann transport at a constant relaxation time", "report": ["It rests on VASP's bands in r²SCAN, with spin–orbit coupling. Only the bands were repeated. Any amount by which they were moved apart is set by the first code's gaps, and is unchecked. The interpolation, the sums and what is assumed of the scattering are the same for both codes.", "The bands then have a gap of 0.33 eV.", "At the same dopings, the Seebeck coefficients in μV/K are 470, 279, 123 and 64 at 300 K; −13, 302, 232 and 110 at 600 K; −58, 10, 254 and 146 at 900 K.", "Undoped, the coefficient is −100 at 300 K; −79 at 600 K; −66 at 900 K.", "The doped conductivities over the relaxation time, in 10¹⁸/(Ω m s), are 0.034, 0.33, 2.7 and 18 at 300 K; 0.18, 0.3, 2.3 and 16 at 600 K; 1.0, 0.98, 2.0 and 15 at 900 K."], "run_times": {"this_calculation": ["BoltzTraP2, band interpolation and Boltzmann transport (10 atoms, 6 bands, 190 irreducible k-points): 4 s on 4 vCPUs (AMD EPYC).", "BoltzTraP2, band interpolation and search for valleys (10 atoms, 6 bands, 190 irreducible k-points): 3 s on 4 vCPUs (AMD EPYC)."]}}], "notes_on_the_results": {"notes": ["The undoped crystal's own electrons and holes change the coefficient by 10 μV/K or more up to 10¹⁹ per cm³ at 600 K and up to 10²⁰ at 900 K, and the second set's often at heavier doping and lower temperature too. Those values, of which some even have their sign reversed, hang on the gap, and on giving electrons and holes the same relaxation time. r²SCAN usually makes a gap too narrow. HSE06 gives these bands a gap of 0.95 eV.", "The bands have a gap of 0.33 eV, against a gap of 0.33 eV without spin–orbit coupling.", "Within 0.3 eV of their top, the valence bands have maxima at Γ (one valley) and at Γ (one valley, 0.13 eV lower).", "The highest power factor is sought among the dopings of 10¹⁷ to 10²¹ per cm³ that give the coefficient the carriers' own sign, and leave the Fermi level within 0.5 eV of the gap. At 300 and 900 K it is still rising at one of those limits. At 300 K its coefficient is under 100 μV/K in size, so the carriers' own conduction of heat would leave a poor thermoelectric."]}, "run_times": {"this_property": ["Our DFT code, r²SCAN+SOC single point with band energies, 3 runs (10 atoms, 108 k-points): from 21 s (bands at 58 k-points) to 30 s (bands at 113 k-points) on 16 vCPUs (AMD EPYC), summing to 76 s.", "BoltzTraP2, band interpolation and Boltzmann transport (10 atoms, 6 bands, 190 irreducible k-points): 3 s on 4 vCPUs (AMD EPYC).", "BoltzTraP2, band interpolation and search for valleys (10 atoms, 6 bands, 190 irreducible k-points): 3 s on 4 vCPUs (AMD EPYC).", "Together these used 21 vCPU-minutes."]}}